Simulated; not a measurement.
{"formula": "BaHfS3", "space_group": "Pnma", "property": "surface energy and band edges", "of": {"face": "(0 0 1)", "termination": "2 S, with S at 1.09 Å beneath it as cut"}, "method": {"name": "r²SCAN on a slab, with HSE06 for the band edges that are marked so", "program": "dft", "known_error": "In our tests on ten faces, ionisation energies were on average 0.4 eV off in HSE06 and 0.8 in r²SCAN, and up to 1.1 and 1.7 too low (MgO), and seven faces' affinities 0.3 and 0.4 eV off on average, and up to 0.9 and 1.2; the surface energy is untested."}, "notes": ["The band edges are the crystal's own, and leave out the face's states in the gap.", "The cut breaks 8.5 Ba–S (3.17 to 3.39 Å) and 5.7 Hf–S (2.53 Å) bonds per nm², besides 2.8 Ba–S (3.88 Å) contacts, for the two new faces together.", "The slab is bare and stoichiometric. A learned potential (PET-OMat) chose its cut and starting positions, from which r²SCAN relaxed it, with its middle held. A reconstruction may have been missed.", "The remaining notes are on the crystal's structure and ground state.", "The gap in r²SCAN is typically 20 to 30% too narrow, by our tests.", "With spin–orbit coupling a gap in r²SCAN is usually too narrow, so it needn't be nearer the real one than the gap without."], "caution": "The crystal's structure or ground state is in some doubt; see the notes after the results.", "values": {"surface_energy_J_per_m2": 0.66, "ionisation_energy_eV": 6.3, "electron_affinity_eV": 4.73, "ionisation_energy_hse06_eV": 6.65, "electron_affinity_hse06_eV": 4.58, "gap_at_face_eV": 1.19, "filled_surface_states_above_valence_top_eV": 0.38, "tensile_surface_stress_averaged_over_directions_N_per_m": 0.5, "outer_atoms_move_out_from_slab_middle_A": {"S": -0.12}}, "structure": {"cell": {"a": 7.059, "b": 9.96, "c": 7.012}, "sites": [["Ba", "4c", 0.0412, 0.25, 0.4917], ["Hf", "4a", 0, 0, 0], ["S", "4c", 0.4961, 0.25, 0.5591], ["S", "8d", 0.2144, 0.5308, 0.7147]], "relaxed_in": "r²SCAN", "starting_structure": "a calculated one from the Materials Project", "slab": {"atoms": 60, "thickness_A": 21.0, "surface_cell": {"a": 7.06, "b": 9.96, "gamma": 90.0}}}, "ground_state": {"method": "r²SCAN", "program": "dft", "energy_above_hull_meV_per_atom": 0, "magnetic_order": "none"}, "notes_on_the_results": {"notes": ["The values leave out spin–orbit coupling, which takes the crystal's gap from 1.57 to 1.47 eV, and can move both band edges.", "The remaining notes are on the crystal's structure and ground state.", "Learned potentials relaxed some other structures of this formula and put them higher, and DFT didn't calculate them, so one may still be lower."]}, "run_times": {"this_property": ["The learned potential PET-OMat, first guess at the structure, which DFT may not use (20 atoms): 8 s on 4 vCPUs (Intel Xeon).", "The learned potential PET-OMat, screening and relaxations of candidate slabs, 3 runs (at most 128 atoms): from 67 s (1 face) to 6.0 min (12 faces) on 16 vCPUs (AMD EPYC), summing to 8.3 min.", "r²SCAN relaxation in a fixed cell, 6 runs (cell with vacuum): from 31 s (40 atoms, 6 k-points, 6 steps) to 98 s (60 atoms, 16 k-points, 6 steps) on 16 vCPUs (AMD EPYC), summing to 5.0 min.", "r²SCAN single point, 8 runs (cell with vacuum): from 14 s (40 atoms, 9 k-points) to 55 s (60 atoms, 16 k-points) on 16 vCPUs (AMD EPYC), summing to 3.6 min.", "r²SCAN single point, 6 runs: from 18 s (20 atoms, 3×3×3 k-mesh) to 50 s (40 atoms, 4 k-points, cell with vacuum) on 4 vCPUs (AMD EPYC), summing to 3.0 min.", "r²SCAN single point with band energies, 3 runs (60 atoms, cell with vacuum): from 76 s (9 k-points, bands at 14 k-points) to 2.0 min (16 k-points, bands at 16 k-points) on 16 vCPUs (AMD EPYC), summing to 4.6 min.", "r²SCAN single point with band energies, 2 runs (20 atoms, bands at 1 k-point): 12 s (3×3×3 k-mesh) and 19 s (24 k-points) on 4 vCPUs (AMD EPYC).", "HSE06 single point with band energies (20 atoms, 24 k-points, bands at 6 k-points): 33 s on 16 vCPUs (AMD EPYC).", "HSE06 single point, 3 runs (40 atoms, cell with vacuum): from 74 s (4 k-points) to 2.2 min (9 k-points) on 16 vCPUs (AMD EPYC), summing to 4.7 min.", "Together these used 7.4 vCPU-hours.", "These runs were for 3 cuts of its faces together."]}}